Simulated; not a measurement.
{"formula": "SrMo2O2(P2O7)2", "space_group": "P2_1/c", "property": "magnetic ground state among collinear orders", "method": {"name": "r²SCAN+U (U = 2.7 eV on Mo)", "program": "dft", "known_error": "On oxides and halides with a U in our tests, it told rightly whether a magnet has a net moment or is an antiferromagnet in 158 of 184, missed measured ordered moments by 0.3 μB on average, and gave an order to 10 of 11 that really have none. Its competing phases and elements may have used one too. Put on one zero, their energies agreed within 0.13 meV per atom in nine of ten, but about one magnetic run in fifty ended in another state."}, "notes": ["The moments are spins alone, and a site's is that within a sphere whose radius is about 0.4 of its atom's shortest bond. That holds only a third to three quarters of a 4d or 5d ion's spin.", "A label such as O6 counts that element's sites, in the structure's order.", "The gap in r²SCAN+U may be too narrow, but a U on Mo or W can also open a gap in a crystal that is really a metal.", "A U can give moments to a compound with one d electron that really has none, as it does the metal SrVO₃, and VO₂, whose ions really pair."], "caution": "Some of these results are doubtful; see the notes after them.", "values": {"magnetic_order": "antiferromagnetic", "kind_of_order_is_decided_in_this_method": true, "net_moment_μB_per_formula_unit": 0.0, "site_moments_μB": {"Mo": [0.44, -0.44], "O6": [0.09, -0.09]}, "list_of_orders": [{"order": "spins opposed in none of the Mo–Mo pairs at 4.67 Å, half at 5.24 Å, half at 6.28 Å and none at 7.33 Å", "energy_meV_per_magnetic_atom": -3.9}, {"order": "spins opposed in none of the Mo–Mo pairs at 4.67 Å, half at 5.24 Å, half at 6.28 Å and all at 7.33 Å", "energy_meV_per_magnetic_atom": -3.9}, {"order": "the ground state's order (spins opposed in all of the Mo–Mo pairs at 4.67 Å, none at 5.24 Å, all at 6.28 Å and all at 7.33 Å)", "energy_meV_per_magnetic_atom": -3.9}, {"order": "spins opposed in all of the Mo–Mo pairs at 4.67 Å, none at 5.24 Å, none at 6.28 Å and none at 7.33 Å", "energy_meV_per_magnetic_atom": -3.8}, {"order": "parallel spins", "energy_meV_per_magnetic_atom": 0}]}, "structure": {"cell": {"a": 7.956, "b": 7.76, "c": 12.309, "beta": 129.27}, "sites": [["Sr", "2a", 0, 0, 0], ["Mo", "4e", 0.3909, 0.2187, 0.8373], ["P", "4e", 0.038, 0.615, 0.2138], ["P", "4e", 0.3456, 0.0981, 0.5638], ["O", "4e", 0.0823, 0.1506, 0.2284], ["O", "4e", 0.0988, 0.7308, 0.6743], ["O", "4e", 0.1372, 0.0048, 0.4312], ["O", "4e", 0.2206, 0.0124, 0.8118], ["O", "4e", 0.2773, 0.2046, 0.6349], ["O", "4e", 0.369, 0.6214, 0.585], ["O", "4e", 0.4289, 0.2202, 0.5106], ["O", "4e", 0.4953, 0.0406, 0.3385]], "relaxed_in": "r²SCAN+U (U = 2.7 eV on Mo)", "starting_structure": "a calculated one from the Materials Project"}, "ground_state": {"method": "r²SCAN+U", "program": "dft", "energy_above_hull_meV_per_atom": 0}, "notes_on_the_results": {"notes": ["By their coarse meshes of k-points, the list's energies can be several meV off.", "Spins are opposed in all of the Mo–Mo pairs at 4.67 Å and in none at 5.24 Å. The spins form alternating (1 1 −1) layers, 2.4 to 3.1 Å apart.", "This is the lowest state found from 14 collinear starts. The list's distances and energies, per Mo, are from rougher runs with fewer k-points, on the structure relaxed from parallel spins. With the full k-points, and relaxed only where that promised a gain, this state lies 3.9 meV per Mo below parallel spins. Relaxing this order promised next to no gain, so its structure is the one to which the parallel start relaxed. The list leaves out further states, from −3.1 up.", "The electrons with a U may settle in several states, and this is the lowest that a search found in this cell."]}}